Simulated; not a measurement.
{"title": "Co-reactant's ligand exchange, on α-cristobalite SiO₂(101) with 4.9 single silanols per nm²: first GeI₄ binds at O–H and loses I as HI; and in this step H₂O replaces the grafted group's I with OH, releasing HI", "sort": "co-reactant's ligand exchange", "process": "Steps of this sort occur in a co-reactant's half-cycle of atomic layer deposition. These molecules and this surface are one of many combinations that were calculated for comparison, and need not be a working process.", "equation": "O–GeI₃* + H₂O → O–GeI₂(OH)* + HI", "notation": "A star marks what is bound to the surface. The atoms before a grafted atom count the surface's hydrogens that its ligands have taken, and it may be bonded to more.", "surface": "α-cristobalite SiO₂(101) with 4.9 single silanols per nm², carrying the product of O–H* + GeI₄ → O–GeI₃* + HI. Its Ge atom is bonded to one O of the face's own", "molecules": ["GeI₄, germanium tetraiodide", "H₂O, water", "HI, hydrogen iodide"], "series": [{"series": "on α-cristobalite SiO₂(101) with 4.9 single silanols per nm²: first MI₄ binds at O–H and loses I as HI; and in this step H₂O replaces the grafted group's I with OH, releasing HI", "what_changes": "the central atom M", "here": "Ge"}, {"series": "on α-cristobalite SiO₂(101) with 4.9 single silanols per nm²: first GeL₄ binds at O–H and loses L as HL; and in this step H₂O replaces the grafted group's L with OH, releasing HL", "what_changes": "the ligand L", "here": "I"}, {"series": "on α-cristobalite SiO₂(101) with 4.9 single silanols per nm²: first GeI₄ binds at O–H and loses I as HI; and in this step HY replaces the grafted group's I with Y, releasing HI", "what_changes": "the molecule HY", "here": "H₂O"}, {"series": "on α-cristobalite SiO₂(101) with 4.9 single silanols per nm²: first GeI₄ binds at O–H and loses I as HI; and in this step H₂O replaces the grafted group's I with OH, releasing HI, with or without a helper, whose own adsorption counts in energies from the gas", "what_changes": "the helping molecule", "here": "none"}], "method": {"slab": "The slab was cut from the bulk crystal, with two sheets of tetrahedra. Its lowest layers are held at the bulk's places, and their cut bonds are capped with H. Its top was annealed with the learned potential PET-MAD-S 1.6, and r²SCAN+rVV10 then chose among several forms. The cell has r²SCAN+rVV10's own lattice constants. For this record DFT relaxed all but the 40 held atoms of the slab's 115 (GeSi₃₂H₁₅O₆₄I₃), in a periodic cell of 12.86 by 12.86 Å at 99° (1.63 nm²) that is 25 Å high. Any DFT that went into making the slab beforehand, as for its lattice constants, was done in our DFT code, another plane-wave PAW code.", "dft": "Plane-wave PAW DFT in VASP 6.6.1, with a cutoff of 500 eV, the Γ point alone, Gaussian smearing of 0.01 eV and a dipole correction. Each gas is one molecule in a box, at the same cutoff. The PAW datasets are VASP's Ge_d, H_GW, I, O_GW_new and Si, whose projectors are applied in real space on slabs. Structures were converged on r²SCAN+rVV10's own forces, to 0.03 eV/Å unless a doubt says otherwise, by our optimiser, in which a learned potential only chooses the next point. Each energy is then a single point from a fresh start, with its total moment held at a whole number. Where a closed shell on a slab had orbitals that polarise easily, or a narrow gap, a start with opposed moments was tried too, and a triplet if that won, if the gap was narrow or, in r²SCAN+rVV10, if one atom had filled and empty levels close together. A molecule with a small gap was tried at other total moments. Other methods began from r²SCAN+rVV10's moments, and on a slab kept an open shell's total. The lowest state is given, and that search can miss a lower one. The values in HSE06-D3(BJ), rev-vdW-DF2 and RPBE are such single points on r²SCAN+rVV10's structures, and not those methods' own minima or saddles. RPBE has no dispersion term, so can put a state that dispersion binds, as it does a large adsorbed molecule, far too high. Short launches in RPBE start each run, seed its spins, and print the charges of r²SCAN+rVV10's orbitals, which they then hold still. Their energies and forces, of which VASP can warn, aren't used.", "search": "Paths were searched with the potential PET-MAD (PET-MAD-S 1.6, learned from r²SCAN without spin), with D3(BJ) added. From 9 choices of reacting atoms it relaxed 221 poses with the bonds half made, tried to climb from 32 of them to saddles, and drove the bonds from 20 other starts, and found 32 paths, repeats included. The choices were of these sorts: at the grafted Ge, with the molecule's hydrogen going straight to the I; at the grafted Ge, with the molecule's proton passed on by an OH bonded to one Si. A second learned potential made 167 further searches for saddles and relaxed 200 poses of the adsorbed gas. 10 of the lowest paths were then tried in DFT. The record gives one that runs downhill from the gas if there is one, and otherwise the lowest, preferring those without side reactions. Each saddle has a negative curvature in DFT, and was followed down on both sides. A lower path, or another reaction altogether, may exist. Any barrier between the gas and the path's start wasn't searched for in DFT.", "clusters": "A value “on a cluster” is the slab's in HSE06-D3(BJ), plus the named method's less HSE06-D3(BJ)'s on H7GeI3O3Si, which is cut from each structure around the reacting atoms, with H on its 4 cut bonds. A gas is its own cluster. Those runs are PySCF's, all-electron and scalar-relativistic (X2C), with density fitting and no counterpoise correction. The functionals are in x2c-TZVPPall with added diffuse functions, and the VV10 and rVV10 terms are evaluated on densities that were converged without them. CCSD(T) is on restricted Hartree–Fock orbitals in x2c-TZVPPall, with a frozen core, and without the empty natural orbitals that MP2 and HSE06 hardly fill. MP2 adds those orbitals and the step to x2c-QZVPPall with diffuse functions, without extrapolating. Whatever the cluster leaves out, such as most of a molecule's binding by dispersion, stays the hybrid's. As a test of the cut, the change from r²SCAN+rVV10 to HSE06-D3(BJ) in the barrier differs by 0.02 eV between cluster and slab, or 2% of that value. In six other cases, ωB97M-V's values on a cluster lay a mean 0.07 eV (6%) from its values on the whole slab in our DFT code, mostly binding more, and 0.19 eV (25%) for one adsorption.", "zero_point_terms": "They are harmonic, from the vibrations of 11 atoms at and around the reacting bonds, with all the others held. Each is for r²SCAN+rVV10's own states, and needn't suit a method whose value is between others. DFT's are from central differences of 0.03 Å, which soften the turning of an X–H, so that a free H₂'s or HF's reads up to about 200i cm⁻¹. "}, "known_errors": ["This sort of step missed our check against measurements. Against 4 measured apparent activation energies, of silanes with silica's OH and of water with Al–CH₃, with zero-point terms added, r²SCAN+rVV10 was off by 0.27 eV on average (31% of their mean size), and too low in 2. On the same structures the error was 0.26 eV (30%) in HSE06-D3(BJ), 0.28 eV (33%) in rev-vdW-DF2, 0.48 eV (56%) in RPBE. Of 5 differences over 0.3 eV between those cases, r²SCAN+rVV10 had the right sign in 3, and was off by 0.45 eV (55%) on average. One reference was measured in supercritical CO₂, and one is our slope through two measured rates. No barrier of a metal precursor, or on a nitride, was checked. As a rough test of energies, one molecule's ligand exchanges in r²SCAN+rVV10 released this share of a whole cycle's measured heat, which includes the film's condensation: 72% for Al₂O₃. These checks, and any counts of repeated searches, are from calculations in our DFT code, another code. On our DFT code's structures for 81 cases, VASP's barriers and energies differed from that code's by a mean 0.016 eV in r²SCAN+rVV10 (1.4% of their mean size), by 0.009 eV or less in HSE06-D3(BJ) and RPBE (under 1%), and by 0.031 eV in rev-vdW-DF2 (3%). In the 38 quickest of 64 cases that were repeated whole, r²SCAN+rVV10's values differed by a median 0.013 eV (1%). But three of those searches ended with another path or site, and had values up to fourfold, or 1.5 eV, apart.", "In 97 random steps of this kind, searched with one potential, a second search with twice the tries found a path more than 0.1 eV lower, or one with no barrier, in 16, where barriers averaged 0.9 eV. Three slower ones hadn't ended, and neither search can find a mechanism that wasn't among its routes.", "In our DFT code, a finer k-mesh moved barriers and reaction energies by under 0.01 eV on average (under 1%), and by 0.17 eV at most.", "Energies are electronic ones, extrapolated to no smearing, with no zero-point, thermal or entropy terms and no spin–orbit coupling. They hold for this slab and coverage, and the slab's size wasn't varied for this case."], "reacting_bonds": {"site_and_mechanism": "at the grafted Ge, with the molecule's proton passed on by an OH bonded to one Si", "bonds_to_form": ["Ge112–O116", "H117–O106", "H109–I114"], "bonds_to_break": ["O116–H117", "O106–H109", "Ge112–I114"]}, "outcome": "Two saddles were found on the path.", "values": [{"quantity": "barrier", "definition": "The energy of saddle 1 less that of the adsorbed complex. It's the path's largest rise from a minimum to a later saddle. The path itself starts 0.34 eV above the latter, and no barrier between those two was calculated.", "eV": {"r²SCAN+rVV10": 1.05, "CCSD(T) on a cluster": 1.36, "HSE06-D3(BJ)": 1.19, "rev-vdW-DF2": 1.08, "RPBE": 1.31, "ωB97M-V on a cluster": 1.21}, "agreement": "The slab's 3 methods with dispersion span 0.14 eV, or 13% of r²SCAN+rVV10's value.", "zero_point_term_to_add_eV": {"r²SCAN+rVV10": -0.04}}, {"quantity": "saddle's energy from the gas", "definition": "The energy of saddle 1 less that of the reactants apart. It's negative where the saddle lies below the gas's level.", "eV": {"r²SCAN+rVV10": 0.34, "CCSD(T) on a cluster": 0.68, "HSE06-D3(BJ)": 0.49, "rev-vdW-DF2": 0.42, "RPBE": 0.96, "ωB97M-V on a cluster": 0.53}, "agreement": "The slab's 3 methods with dispersion agree on the sign, and span 0.15 eV, or 44% of r²SCAN+rVV10's value. RPBE, without dispersion, has the same sign as r²SCAN+rVV10.", "zero_point_term_to_add_eV": {"r²SCAN+rVV10": 0.07}}, {"quantity": "reverse barrier", "definition": "The energy of saddle 1 less that of the path's end. It's the largest such rise on the way back from the path's end.", "eV": {"r²SCAN+rVV10": 0.52, "CCSD(T) on a cluster": 0.8, "HSE06-D3(BJ)": 0.57, "rev-vdW-DF2": 0.49, "RPBE": 0.57, "ωB97M-V on a cluster": 0.66}, "agreement": "The slab's 3 methods with dispersion span 0.08 eV, or 15% of r²SCAN+rVV10's value.", "zero_point_term_to_add_eV": {"r²SCAN+rVV10": 0.07}}, {"quantity": "largest rise", "definition": "Each method's own largest rise from one state to a later one, between the reactants and the products, among the states that it calculated. In r²SCAN+rVV10 it's from the adsorbed complex to the products apart.", "eV": {"r²SCAN+rVV10": 1.08, "CCSD(T) on a cluster": 1.36, "HSE06-D3(BJ)": 1.24, "rev-vdW-DF2": 1.11, "RPBE": 1.31, "ωB97M-V on a cluster": 1.21}, "agreement": "The slab's 3 methods with dispersion span 0.16 eV, or 15% of r²SCAN+rVV10's value.", "zero_point_term_to_add_eV": {"r²SCAN+rVV10": -0.16}}, {"quantity": "adsorption energy", "definition": "The energy of the adsorbed complex less that of the reactants apart. It's negative where the gas binds, before it reacts. Only places near the reacting sites were searched.", "eV": {"r²SCAN+rVV10": -0.71, "CCSD(T) on a cluster": -0.68, "HSE06-D3(BJ)": -0.71, "rev-vdW-DF2": -0.66, "RPBE": -0.35, "ωB97M-V on a cluster": -0.68}, "agreement": "The slab's 3 methods with dispersion agree on the sign, and span 0.05 eV, or 7% of r²SCAN+rVV10's value. RPBE, without dispersion, has the same sign as r²SCAN+rVV10.", "zero_point_term_to_add_eV": {"r²SCAN+rVV10": 0.11}}, {"quantity": "reaction energy", "definition": "The energy of the products apart less that of the reactants apart. It's negative where the step releases energy. The surface after was relaxed from this path's end, and may not be in its lowest form.", "eV": {"r²SCAN+rVV10": 0.37, "CCSD(T) on a cluster": 0.39, "HSE06-D3(BJ)": 0.53, "rev-vdW-DF2": 0.45, "RPBE": 0.39, "ωB97M-V on a cluster": 0.39}, "agreement": "The slab's 3 methods with dispersion agree on the sign, and span 0.16 eV, or 43% of r²SCAN+rVV10's value. RPBE, without dispersion, has the same sign as r²SCAN+rVV10.", "zero_point_term_to_add_eV": {"r²SCAN+rVV10": -0.05}}, {"quantity": "reaction energy to the lowest product found", "definition": "The same equation's energy, to the lowest product of a separate search over sites and conformers, which a learned potential proposed and DFT relaxed. No path to that product was calculated. This case's series take this value. Its route or site, before it relaxed: at the grafted Ge, with the molecule's proton passed on by an OH bonded to one Si. In it O105 is bonded to H117 and Si81; Ge112 is bonded to O98, O116, I114 and I113; O116 is bonded to H118 and Ge112; H117 is bonded to O105.", "eV": {"r²SCAN+rVV10": 0.22, "HSE06-D3(BJ)": 0.44, "rev-vdW-DF2": 0.31, "RPBE": 0.29}, "agreement": "The slab's 3 methods with dispersion agree on the sign, and span 0.22 eV, or 100% of r²SCAN+rVV10's value. RPBE, without dispersion, has the same sign as r²SCAN+rVV10."}, {"quantity": "reaction energy before anything leaves", "definition": "The energy of the path's end less that of the reactants apart.", "eV": {"r²SCAN+rVV10": -0.18, "CCSD(T) on a cluster": -0.12, "HSE06-D3(BJ)": -0.09, "rev-vdW-DF2": -0.07, "RPBE": 0.39, "ωB97M-V on a cluster": -0.13}, "agreement": "The slab's 3 methods with dispersion agree on the sign, and span 0.11 eV, or 61% of r²SCAN+rVV10's value. RPBE, without dispersion, has the opposite sign to r²SCAN+rVV10.", "zero_point_term_to_add_eV": {"r²SCAN+rVV10": -0.01}}, {"quantity": "desorption energy of what leaves", "definition": "The energy of the products apart less that of the path's end. It includes the surface's relaxation afterwards, and no barrier to it was searched for.", "eV": {"r²SCAN+rVV10": 0.55, "CCSD(T) on a cluster": 0.51, "HSE06-D3(BJ)": 0.62, "rev-vdW-DF2": 0.52, "RPBE": -0.01, "ωB97M-V on a cluster": 0.53}, "agreement": "The slab's 3 methods with dispersion agree on the sign, and span 0.10 eV, or 18% of r²SCAN+rVV10's value.", "zero_point_term_to_add_eV": {"r²SCAN+rVV10": -0.04}}], "rate_constants": {"about": "log₁₀ of rates in s⁻¹ over one saddle at one site, by harmonic transition-state theory. Each takes its method's energies, and r²SCAN+rVV10's quantum vibrations of the atoms that the zero-point terms cover, with those under 50 cm⁻¹ raised to that. The spread is that of the methods with dispersion. It isn't the whole error, since tunnelling, other paths, anharmonic motion and the other atoms' entropy are left out. None is given where a barrier is too low for the theory, or from a molecule that the method binds by under 3kT. They haven't been checked against measurements, and aren't rates of growth or etching.", "tables": [{"of": "From the gas over saddle 1. It's for a free site and an ideal gas at 1 Torr, and holds while adsorbed molecules mostly desorb again. None is given where they would mostly fill the site.", "rates": [{"celsius": 100, "log10_per_second": {"r²SCAN+rVV10": -4.1, "CCSD(T) on a cluster": -8.7, "HSE06-D3(BJ)": -6.1, "rev-vdW-DF2": -5.2, "RPBE": -12.5, "ωB97M-V on a cluster": -6.6}, "spread_in_decades": 4.6}, {"celsius": 200, "log10_per_second": {"r²SCAN+rVV10": -3.2, "CCSD(T) on a cluster": -6.8, "HSE06-D3(BJ)": -4.7, "rev-vdW-DF2": -4.0, "RPBE": -9.8, "ωB97M-V on a cluster": -5.1}, "spread_in_decades": 3.6}, {"celsius": 300, "log10_per_second": {"r²SCAN+rVV10": -2.5, "CCSD(T) on a cluster": -5.5, "HSE06-D3(BJ)": -3.8, "rev-vdW-DF2": -3.2, "RPBE": -8.0, "ωB97M-V on a cluster": -4.1}, "spread_in_decades": 3.0}, {"celsius": 400, "log10_per_second": {"r²SCAN+rVV10": -2.1, "CCSD(T) on a cluster": -4.6, "HSE06-D3(BJ)": -3.2, "rev-vdW-DF2": -2.7, "RPBE": -6.7, "ωB97M-V on a cluster": -3.5}, "spread_in_decades": 2.5}]}, {"of": "From the adsorbed complex over saddle 1. The molecule can desorb instead, so this doesn't rank gases by how readily they react.", "rates": [{"celsius": 100, "log10_per_second": {"r²SCAN+rVV10": -2.0, "CCSD(T) on a cluster": -6.2, "HSE06-D3(BJ)": -3.9, "rev-vdW-DF2": -2.4, "RPBE": -5.4, "ωB97M-V on a cluster": -4.1}, "spread_in_decades": 4.2}, {"celsius": 200, "log10_per_second": {"r²SCAN+rVV10": 0.8, "CCSD(T) on a cluster": -2.5, "HSE06-D3(BJ)": -0.7, "rev-vdW-DF2": 0.5, "RPBE": -1.9, "ωB97M-V on a cluster": -0.9}, "spread_in_decades": 3.3}, {"celsius": 300, "log10_per_second": {"r²SCAN+rVV10": 2.6, "CCSD(T) on a cluster": -0.2, "HSE06-D3(BJ)": 1.3, "rev-vdW-DF2": 2.3, "RPBE": 0.3, "ωB97M-V on a cluster": 1.2}, "spread_in_decades": 2.8}, {"celsius": 400, "log10_per_second": {"r²SCAN+rVV10": 3.8, "CCSD(T) on a cluster": 1.5, "HSE06-D3(BJ)": 2.7, "rev-vdW-DF2": 3.6, "RPBE": 1.9, "ωB97M-V on a cluster": 2.6}, "spread_in_decades": 2.3}]}, {"of": "Backwards from the path's end over saddle 1. The molecule can desorb instead, so this doesn't rank gases by how readily they react.", "rates": [{"celsius": 100, "log10_per_second": {"r²SCAN+rVV10": 3.7, "CCSD(T) on a cluster": 0.0, "HSE06-D3(BJ)": 3.0, "rev-vdW-DF2": 4.2, "RPBE": null, "ωB97M-V on a cluster": 1.9}, "spread_in_decades": 4.2}, {"celsius": 200, "log10_per_second": {"r²SCAN+rVV10": 5.4, "CCSD(T) on a cluster": 2.4, "HSE06-D3(BJ)": 4.8, "rev-vdW-DF2": 5.7, "RPBE": null, "ωB97M-V on a cluster": 3.9}, "spread_in_decades": 3.3}, {"celsius": 300, "log10_per_second": {"r²SCAN+rVV10": 6.4, "CCSD(T) on a cluster": 4.0, "HSE06-D3(BJ)": 6.0, "rev-vdW-DF2": 6.7, "RPBE": null, "ωB97M-V on a cluster": 5.2}, "spread_in_decades": 2.7}, {"celsius": 400, "log10_per_second": {"r²SCAN+rVV10": 7.2, "CCSD(T) on a cluster": 5.1, "HSE06-D3(BJ)": 6.8, "rev-vdW-DF2": 7.4, "RPBE": null, "ωB97M-V on a cluster": 6.2}, "spread_in_decades": 2.3}]}]}, "notes": ["HSE06-D3(BJ)'s exact exchange is on VASP's coarser grid (PRECFOCK = Fast). "], "states": {"about": "All of these are r²SCAN+rVV10's, unless a key names another method. An atom's number is its place in the cell, and a bonded neighbour is any atom within about 1.3 times the sum of the covalent radii, which at a saddle can be a mere contact. Energies count from the surface before the step, with any arriving gas far away. An imaginary wavenumber is from DFT's curvature along a direction that the optimiser's model gave, so its size is roughly a lower limit. Stiff vibrations are the harmonic ones above 1300 cm⁻¹, of the atoms around the reacting bonds alone. A slab's gap and edges are those of the whole thin slab at its k-points, surface states and underside included, so they aren't the material's own. Where a molecule has no bound empty level, its LUMO is a state of its box. The dipole is the whole cell's, and is positive where its positive end is on top. Bader's charges are from VASP's smooth valence density, in basins that critic2 found, and in tests lay up to 0.23 e from those of our DFT code (about 6% of Si's, and 10% of H's). ", "in_order": [{"state": "the surface before the step", "is": "a minimum", "lengths_Å": {"H109–I114": 2.76, "O106–H109": 0.96, "Ge112–I114": 2.54}, "stiff_vibrations_per_cm": [3725], "bonded_neighbours_Å": {"O106": "H109 0.96, Si82 1.63", "H109": "O106 0.96", "Ge112": "O98 1.75, I113 2.49, I115 2.49, I114 2.54", "I114": "Ge112 2.54"}, "bader_charges_e": {"O106": -1.46, "H109": 0.64, "Ge112": 1.36, "I114": -0.28}, "gap_eV": {"r²SCAN+rVV10": 3.12, "HSE06-D3(BJ)": 3.88}, "band_edges_from_the_vacuum_eV": {"r²SCAN+rVV10": {"highest_filled": -7.14, "lowest_empty": -4.02}, "HSE06-D3(BJ)": {"highest_filled": -7.61, "lowest_empty": -3.73}}, "dipole_e_Å": 0.23}, {"state": "the arriving gas", "is": "a molecule of H₂O", "lengths_Å": {"O116–H117": 0.96}, "stiff_vibrations_per_cm": [1629, 3778, 3882], "bonded_neighbours_Å": {"O116": "H117 0.96, H118 0.96", "H117": "O116 0.96"}, "bader_charges_e": {"O116": -1.25, "H117": 0.62}, "homo_lumo_gap_eV": {"r²SCAN+rVV10": 7.19, "HSE06-D3(BJ)": 7.95}}, {"state": "the adsorbed complex", "is": "a minimum off the path, the lowest that was found with the gas whole, which may lie at another site", "energy_eV": -0.71, "lengths_Å": {"O116–H117": 0.96, "H118–O106": 1.74, "O116–H104": 1.77}, "stiff_vibrations_per_cm": [1657, 3386, 3701, 3831], "bonded_neighbours_Å": {"H104": "O100 0.97", "O106": "H109 0.97, Si82 1.64", "O116": "H117 0.96, H118 0.98", "H117": "O116 0.96", "H118": "O116 0.98"}, "bader_charges_e": {"H104": 0.7, "O106": -1.45, "O116": -1.33, "H117": 0.66, "H118": 0.69, "sum over the atoms from the gas": 0.03}, "gap_eV": {"r²SCAN+rVV10": 3.1, "HSE06-D3(BJ)": 3.86}, "dipole_e_Å": 0.51}, {"state": "the path's start", "is": "a minimum", "energy_eV": -0.37, "lengths_Å": {"Ge112–O116": 2.2, "H117–O106": 1.69, "H109–I114": 3.05, "O116–H117": 0.99, "O106–H109": 0.96, "Ge112–I114": 2.58}}, {"state": "saddle 1", "is": "a saddle", "energy_eV": 0.34, "lengths_Å": {"Ge112–O116": 1.9, "H117–O106": 1.39, "H109–I114": 2.26, "O116–H117": 1.07, "O106–H109": 1.01, "Ge112–I114": 3.59}, "angles_deg": {"H117–O116–Ge112": 119, "I114–Ge112–O116": 72, "O116–H117–O106": 176, "H109–O106–H117": 95, "O106–H109–I114": 152, "Ge112–I114–H109": 76}, "stiff_vibrations_per_cm": [1643, 2021, 2900, 3435], "bonded_neighbours_Å": {"O106": "H109 1.01, Si82 1.64", "H109": "O106 1.01", "Ge112": "O98 1.74, O116 1.90, I115 2.49, I113 2.51", "I114": "none", "O116": "H118 0.99, H117 1.07, Ge112 1.90", "H117": "O116 1.07"}, "bader_charges_e": {"O106": -1.46, "H109": 0.62, "Ge112": 1.66, "I114": -0.64, "O116": -1.31, "H117": 0.7}, "gap_eV": {"r²SCAN+rVV10": 1.58, "HSE06-D3(BJ)": 2.27}, "dipole_e_Å": -0.34}, {"state": "intermediate 1", "is": "a minimum", "energy_eV": -0.2, "lengths_Å": {"Ge112–O116": 1.8, "H117–O106": 1.05, "H109–I114": 2.12, "O116–H117": 1.43, "O106–H109": 1.08, "Ge112–I114": 5.21}}, {"state": "saddle 2", "is": "a saddle", "energy_eV": -0.16, "lengths_Å": {"Ge112–O116": 1.78, "H117–O106": 1.01, "H109–I114": 1.81, "O116–H117": 1.58, "O106–H109": 1.37, "Ge112–I114": 5.22}, "angles_deg": {"H117–O116–Ge112": 117, "I114–Ge112–O116": 69, "O116–H117–O106": 179, "H109–O106–H117": 114, "O106–H109–I114": 177, "Ge112–I114–H109": 45}, "imaginary_wavenumber_per_cm": 266, "stiff_vibrations_per_cm": [1304, 2927, 3500], "bonded_neighbours_Å": {"O106": "H117 1.01, Si82 1.64", "H109": "I114 1.81", "Ge112": "O98 1.75, O116 1.78, I113 2.47, I115 2.48", "I114": "H109 1.81", "O116": "H118 0.98, Ge112 1.78", "H117": "O106 1.01"}, "bader_charges_e": {"O106": -1.46, "H109": 0.33, "Ge112": 1.72, "I114": -0.4, "O116": -1.29, "H117": 0.72}, "gap_eV": {"r²SCAN+rVV10": 2.99, "HSE06-D3(BJ)": 3.77}, "dipole_e_Å": -0.11}, {"state": "the path's end", "is": "a minimum", "energy_eV": -0.18, "lengths_Å": {"Ge112–O116": 1.77, "H117–O106": 0.99, "H109–I114": 1.67, "O116–H117": 1.67, "O106–H109": 1.74, "Ge112–I114": 5.41}, "stiff_vibrations_per_cm": [1776, 3243, 3529], "bonded_neighbours_Å": {"O106": "H117 0.99, Si82 1.62", "H109": "I114 1.67", "Ge112": "O98 1.75, O116 1.77, I113 2.48, I115 2.49", "I114": "H109 1.67", "O116": "H118 0.98, Ge112 1.77", "H117": "O106 0.99"}, "bader_charges_e": {"O106": -1.49, "H109": 0.14, "Ge112": 1.74, "I114": -0.15, "O116": -1.28, "H117": 0.71}, "gap_eV": {"r²SCAN+rVV10": 3.54, "HSE06-D3(BJ)": 4.34}, "dipole_e_Å": 0.04}, {"state": "the surface after the step", "is": "a minimum", "lengths_Å": {"Ge112–O116": 1.76, "H117–O106": 0.98, "O116–H117": 1.76}, "stiff_vibrations_per_cm": [3481, 3565], "bonded_neighbours_Å": {"O106": "H117 0.98, Si82 1.60", "Ge112": "O98 1.75, O116 1.76, I113 2.48, I115 2.50", "O116": "H118 0.98, Ge112 1.76", "H117": "O106 0.98"}, "bader_charges_e": {"O106": -1.51, "Ge112": 1.75, "O116": -1.29, "H117": 0.7}, "gap_eV": {"r²SCAN+rVV10": 3.87, "HSE06-D3(BJ)": 4.65}, "band_edges_from_the_vacuum_eV": {"r²SCAN+rVV10": {"highest_filled": -7.15, "lowest_empty": -3.28}, "HSE06-D3(BJ)": {"highest_filled": -7.62, "lowest_empty": -2.97}}, "dipole_e_Å": 0.11}, {"state": "the leaving gas", "is": "a molecule of HI", "lengths_Å": {"H109–I114": 1.61}, "stiff_vibrations_per_cm": [2342], "bonded_neighbours_Å": {"H109": "I114 1.61", "I114": "H109 1.61"}, "bader_charges_e": {"H109": -0.04, "I114": 0.04}, "homo_lumo_gap_eV": {"r²SCAN+rVV10": 5.61, "HSE06-D3(BJ)": 6.2}}]}, "structures": {"about": "Positions in Å of the reacting groups and the atoms that hold them, with the vacuum along +z. The slab is periodic in its plane, so two bonded atoms may be printed a cell apart. The minima and saddles are r²SCAN+rVV10's.", "the path's start": "Si82 3.45 2.78 12.77; O98 3.35 -1.39 13.79; O106 3.29 2.17 14.28; H109 4.08 2.13 14.83; Ge112 3.05 -1.65 15.51; I113 0.81 -2.63 16.21; I114 4.59 -0.09 16.86; I115 4.48 -3.84 15.85; O116 1.86 0.19 15.38; H117 2.34 0.93 14.92; H118 0.99 0.15 14.97", "saddle 1": "Si82 3.44 2.80 12.78; O98 3.31 -1.42 13.85; O106 3.29 2.21 14.31; H109 4.15 2.06 14.82; Ge112 2.70 -1.34 15.49; I113 0.43 -2.36 15.80; I114 5.43 0.86 16.23; I115 4.13 -2.65 17.06; O116 2.05 0.44 15.48; H117 2.59 1.18 14.94; H118 1.13 0.50 15.14", "saddle 2": "Si82 3.50 2.75 12.80; O98 3.38 -1.47 13.83; O106 3.54 2.23 14.36; H109 4.78 2.25 14.94; Ge112 2.59 -1.24 15.37; I113 0.79 -2.88 15.81; I114 6.45 2.27 15.63; I115 4.37 -1.20 17.10; O116 1.96 0.43 15.32; H117 2.92 1.53 14.74; H118 1.09 0.56 14.89", "the path's end": "Si82 3.49 2.73 12.83; O98 3.39 -1.44 13.81; O106 3.50 2.22 14.36; H109 5.09 2.29 15.07; Ge112 2.60 -1.26 15.36; I113 0.93 -3.04 15.79; I114 6.65 2.30 15.66; I115 4.41 -1.12 17.06; O116 1.88 0.36 15.36; H117 2.87 1.55 14.72; H118 1.03 0.47 14.90"}, "run_times": ["search for the lowest product with the learned potential PET-MAD and D3(BJ), 2 runs (117 to 118 atoms): 547 to 621 s each on 16 vCPUs (AMD EPYC).", "first guesses at the step's saddles with the learned potential PET-MAD and D3(BJ), 2 runs (117 to 118 atoms): 468 to 479 s each on 16 vCPUs (AMD EPYC).", "relaxations with a learned potential, and not DFT, 3 runs (115 to 118 atoms): 29 to 69 s each on one shared H100.", "checks of the proposed structures with the learned potential PET-MAD and D3(BJ), 3 runs (117 to 118 atoms): 48 to 304 s each on 8 vCPUs (AMD EPYC, Intel Xeon).", "search for the step's paths with the learned potential PET-MAD and D3(BJ) (118 atoms): 3,974 s on 16 vCPUs (Intel Xeon).", "searches for saddles and their ends with a learned potential, and not DFT, 3 runs (118 atoms): 35 to 185 s each on one shared H100.", "single points of a molecule or a capped cluster in HSE06-D3(BJ), ωB97M-V, r²SCAN+rVV10, in a triple-zeta basis, in PySCF, 4 runs (2 to 13 atoms): 12 to 196 s each on 8 vCPUs (AMD EPYC, Intel Xeon).", "CCSD(T) of a molecule or a capped cluster in a triple-zeta basis, with MP2 in a quadruple-zeta one, in PySCF, 2 runs (12 to 13 atoms): 1,208 to 1,215 s each on 16 vCPUs (AMD EPYC).", "CCSD(T) of a molecule or a capped cluster in a triple-zeta basis, with MP2 in a quadruple-zeta one, in PySCF, 2 runs (2 to 3 atoms): 9 to 10 s each on 8 vCPUs (AMD EPYC, Intel Xeon).", "single points of a molecule or a capped cluster in HSE06-D3(BJ), ωB97M-V, r²SCAN+rVV10, in a triple-zeta basis, in PySCF, 4 runs (15 atoms): 119 to 152 s each on 16 vCPUs (AMD EPYC).", "CCSD(T) of a molecule or a capped cluster in a triple-zeta basis, with MP2 in a quadruple-zeta one, in PySCF, in which at least one calculation stopped for want of memory, 4 runs (15 atoms): 53 to 87 s each on 16 vCPUs (AMD EPYC).", "CCSD(T) of a molecule or a capped cluster in a triple-zeta basis, with MP2 in a quadruple-zeta one, in PySCF, 4 runs (15 atoms): 1,341 to 2,715 s each on 32 vCPUs (AMD EPYC)."]}